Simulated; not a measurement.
{"formula": "FeSbSe", "space_group": "P2_1/c", "property": "Mössbauer parameters", "of": {"nucleus": "57Fe"}, "method": {"name": "r²SCAN", "program": "dft", "known_error": "In our tests its isomer shifts missed 37 measured ones by 0.07 mm/s on average, and its splittings were typically a quarter off, but far more in FeSi, FeP and FeSe and where d orbitals are nearly degenerate."}, "notes": ["The parameters are for atoms at rest. The splitting has the sign of eQVzz, for the excited nucleus's tabulated quadrupole moment Q of +160 mb (Stone, IAEA, INDC(NDS)-0833, 2021).", "The isomer shift is against α-iron, at room temperature, from the density at the nucleus by a straight line that is fitted to measured shifts.", "Spin–orbit coupling is left out, which can move the gradients at and beside Sb. In our tests it moved some heavy elements' by next to nothing, and Bi's in Bi₂Se₃ by over half."], "caution": "The crystal's structure or ground state is in some doubt; see the notes after the results.", "values": {"sites": {"Fe": {"isomer_shift_mm_per_s": 0.37, "quadrupole_splitting_mm_per_s": -0.81, "Vzz_1e21_V_per_m2": -4.82, "asymmetry": 0.21, "Vzz_axis": "along its bonds to Sb and Se"}}}, "structure": {"cell": {"a": 6.205, "b": 6.099, "c": 6.21, "beta": 113.35}, "sites": [["Fe", "4e", 0.2095, 0.0088, 0.2019], ["Sb", "4e", 0.357, 0.6379, 0.1249], ["Se", "4e", 0.1461, 0.1377, 0.8277]], "relaxed_in": "r²SCAN", "starting_structure": "a calculated one from the Materials Project"}, "ground_state": {"method": "r²SCAN", "program": "dft", "energy_above_hull_meV_per_atom": 137, "magnetic_order": "none"}, "notes_on_the_results": {"notes": ["By Löwdin's projections, Fe's d orbitals hold 7.10 electrons, and dxy + dx²−y² − (dxz + dyz)/2 − dz² is −0.20, with z along the axis of Vzz. These counts move charge from anions to cations, so they compare only between sites with like neighbours, and to about 0.03 electron. A positive imbalance makes Vzz more positive, but uneven p orbitals, which aren't counted, often outweigh it.", "The remaining notes are on the crystal's structure and ground state.", "Without spin–orbit coupling, a narrow gap in r²SCAN of a compound of Sb, Te, Hg or Tl can be too wide as well as too narrow."]}, "run_times": {"this_property": ["r²SCAN single point with electric field gradients (12 atoms, 180 k-points): 35 s on 4 vCPUs (Intel Xeon).", "r²SCAN single point (12 atoms, 180 k-points): 55 s on 4 vCPUs (Intel Xeon).", "Together these used 6.0 vCPU-minutes."]}}